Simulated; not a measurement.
{"formula": "FeSbS", "space_group": "P2_1/c", "property": "Bader charges", "method": {"name": "r²SCAN, with Bader's analysis of the density", "program": "our DFT code", "known_error": "In our tests on over 100 crystals, our DFT code's and VASP's mean charges of an element differed by 0.01 e in the median, and by about 0.3 e at most, in perchlorates, where our DFT code's match a calculation with all the electrons."}, "notes": ["A Bader charge is not an oxidation state: in a salt it's usually smaller, and in an alloy it also counts how the atoms share the space.", "Our own script averages the atoms' charges, and gives any maximum of the density on a bond between two like atoms of a non-metal or metalloid to those atoms.", "The values leave out spin–orbit coupling."], "caution": "The crystal's structure or ground state is in some doubt; see the notes after the results.", "structure": {"cell": {"a": 6.018, "b": 5.908, "c": 5.996, "beta": 112.19}, "sites": [["Fe", "4e", 0.1986, 0.0169, 0.1972], ["Sb", "4e", 0.3527, 0.6319, 0.1305], ["S", "4e", 0.1415, 0.137, 0.8288]], "relaxed_in": "r²SCAN", "starting_structure": "a measured one from the Crystallography Open Database"}, "values": {"mean_charges_e": {"Fe": 0.36, "Sb": 0.38, "S": -0.74}, "mean_basin_volumes_Å3": {"Fe": 10.7, "Sb": 20.9, "S": 17.7}}, "ground_state": {"method": "r²SCAN", "program": "our DFT code", "energy_above_hull_meV_per_atom": 114, "magnetic_order": "none"}, "notes_on_the_results": {"notes": ["The remaining notes are on the crystal's structure and ground state.", "Without spin–orbit coupling, a narrow gap in r²SCAN of a compound of Sb, Te, Hg or Tl can be too wide as well as too narrow."]}, "run_times": {"this_property": ["Our DFT code, r²SCAN single point with Bader charges (12 atoms, 192 k-points): 25 s on 4 vCPUs (AMD EPYC)."]}}